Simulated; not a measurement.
{"formula": "OsS2", "space_group": "Pa-3", "property": "relaxed structure and ground state", "method": {"name": "OFR2", "program": "VASP 6.6.1", "in_general": "The crystal is relaxed with density functional theory in VASP, a plane-wave PAW code, using OFR2, a meta-GGA functional that takes the density's Laplacian in place of the orbitals' kinetic energy, with spin. DFT starts from a learned potential's guess (PET-MAD or PET-OMat) where that lies near the starting structure, and from the starting structure too where the guess goes far. A few collinear magnetic orders are tried wherever a moment survives, and the relaxation keeps the starting symmetry unless such an order lowers it. All this is at 0 K, for perfectly ordered crystals, without zero-point energy, spin–orbit coupling, a Hubbard U or long-range dispersion forces. VASP gives the energies, forces and stresses, and our own optimiser moves the atoms and the cell, with the stress corrected for the finite cutoff. In our tests 14 of 17 magnets with up to four atoms gave a result, for 4 to 38 core-hours each, and most larger ones hadn't after three hours on 16 CPUs. Its stress missed its energy's slope by enough to move the volumes of elemental H, Mn and Fe by 4 to 5%, and its forces on Zr were noisy by up to 0.08 eV/Å. Two elements that it doesn't take here converged in it to energies that seem too low by over 0.1 eV per atom, and a compound could do the same.", "caveats": ["In our tests this functional took one or more elements, which it isn't run on, to energies that seem too low by over 0.1 eV per atom. A compound could do the same."]}, "values": {"volume_Å3_per_atom": 14.86, "density_g_per_cm3": 9.47, "formation_energy_eV_per_atom": -0.461, "band_gap_eV": 0.0, "magnetic_order": "none"}, "structure": {"cell": {"a": 5.629}, "sites": [["Os", "4a", 0, 0, 0], ["S", "8c", 0.3834, 0.3834, 0.3834]], "relaxed_in": "OFR2", "starting_structure": "a measured one from the Crystallography Open Database", "before_relaxation": {"space_group": "Pa-3", "cell": {"a": 5.619}, "sites": [["Os", "4a", 0, 0, 0], ["S", "8c", 0.3862, 0.3862, 0.3862]]}}, "measured": ["Measured at an unlisted temperature: a = 5.619 Å (Stingl et al., Zeitschrift für Kristallographie, 1992; COD 9008419). The relaxed volume is 0.5% larger. In the measured cell, the relaxed fractional coordinates put every atom within 0.03 Å of its measured place."], "notes_on_the_results": {"notes": ["Relaxed OsS₂: space group Pa-3, 12 atoms in the primitive cell, 14.86 Å³ per atom, 9.47 g/cm³", "Neighbours: Os has 6 S at 2.35 Å [OsS₆ octahedron, angles 86 to 94°]. S has 1 S at 2.27 Å and 3 Os at 2.35 Å. The shortest Os–Os distance is 3.98 Å.", "Formation energy: −0.461 eV per atom, from hcp Os (space group P6_3/mmc) and orthorhombic S₈ (space group Fddd).", "Magnetism: no moments. No lower state came from starting with parallel spins.", "Band gap (OFR2): none, as the valence and conduction bands overlap, by at least 0.10 eV. The density of states at the Fermi level, averaged over about 0.1 eV, is 0.02 per eV per atom."]}, "run_times": {"this_calculation": ["VASP, OFR2 single point, 4 runs (12 atoms): from 47 s (128 k-points, light settings) to 2.4 min (128 k-points, spin-polarised, light settings) on 4 vCPUs, summing to 6.3 min.", "The learned potential PET-OMat, finite-difference Hessian to precondition DFT's relaxation, 2 runs (12 atoms): 8 to 14 s each on 4 vCPUs.", "VASP, OFR2 relaxation (12 atoms, 54 k-points, 3 steps): 4.0 min on 4 vCPUs (AMD EPYC).", "VASP, OFR2 relaxation (12 atoms, 108 k-points, 3 steps): 3.8 min on 16 vCPUs (AMD EPYC).", "VASP, OFR2 single point with band energies (12 atoms, 250 k-points, bands at 226 k-points): 4.9 min on 16 vCPUs (AMD EPYC).", "Together these used 3.0 vCPU-hours."]}}